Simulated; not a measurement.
{"formula": "Mg2PaPuO8", "space_group": "Cmmm", "property": "effective masses", "method": {"name": "r²SCAN without spin–orbit coupling or phonons, as the bare bands' conductivity masses, averaged over each edge's carriers at 300 K", "program": "The DFT code and BoltzTraP2 26.3.1", "known_error": "We have no test on magnets or on bands as narrow as its electrons', whose masses depend strongly on the functional, and whose real carriers often hop as small polarons."}, "notes": ["A carrier's mass is the harmonic mean over directions.", "The distance to the next band is the least at one k-point, among the states within 0.1 eV of the edge.", "The masses are averaged over magnetic domains.", "The moments are held in their order, which a real crystal may have lost at 300 K. Another order, even of nearly the same energy, can halve or double a heavy mass.", "Values are capped at 50 mₑ. A heavier mass is only rough, and the interpolation's noise can make it far too light.", "In reality an actinide's 5f bands are much changed by spin–orbit coupling and by correlation, which are left out, so the figures for any edge that is made of them are only a rough guide.", "The remaining notes are on the crystal's structure and ground state.", "Few compounds of Pa have been made, so a missing competing phase is likelier than usual.", "A partly filled 5f shell has several states in r²SCAN, and a calculation can end in one that is up to 0.1 eV per atom above the lowest, with another gap and another ranking of the magnetic orders.", "r²SCAN puts the filled 5f levels of plutonium too high and the empty ones too low, so the real gap may be much wider than r²SCAN's, as it was by 1.5 to 2 eV in our tests of three dioxides.", "With spin–orbit coupling a gap in r²SCAN is usually too narrow, so it needn't be nearer the real one than the gap without.", "r²SCAN can choose the wrong magnetic order, or give one to a crystal that really has none."], "caution": "Some of these results are doubtful; see the notes after them.", "structure": {"cell": {"a": 6.589, "b": 6.628, "c": 6.948}, "sites": [["Mg", "4k", 0, 0, 0.2429], ["Pa", "2b", 0.5, 0, 0], ["Pu", "2c", 0.5, 0, 0.5], ["O", "4g", 0.1942, 0, 0], ["O", "4h", 0.2125, 0, 0.5], ["O", "8n", 0, 0.3051, 0.2699]], "relaxed_in": "r²SCAN", "starting_structure": "a calculated one from the Alexandria database"}, "values": {"electron_mass_mₑ": 11, "electron_masses_by_direction_mₑ": {"along c": 4.6, "along b": 30, "along a": 31}, "electron_density_of_states_mass_mₑ": 10, "effective_density_of_conduction_states_at_300_K_per_cm3": 8e+20, "distance_to_the_next_conduction_band_of_its_spin_eV": 0.02, "hole_mass_mₑ": 1.5, "hole_masses_by_direction_mₑ": {"along a": 0.53, "along c": 6.2, "along b": "over 50"}, "hole_density_of_states_mass_mₑ": 5.8, "effective_density_of_valence_states_at_300_K_per_cm3": 3.5e+20, "distance_to_the_next_valence_band_of_its_spin_eV": 0.57}, "ground_state": {"method": "r²SCAN", "program": "dft", "energy_above_hull_meV_per_atom": 51, "magnetic_order": "antiferromagnetic"}, "notes_on_the_results": {"notes": ["Holes: 0.53 mₑ along a, 6.17 along c and 68 along b, with a harmonic mean of 1.47. Their density-of-states mass, with all bands and valleys, is 5.79 mₑ. At the edge's own wavevector, the next band of its spin lies 0.87 eV lower. Among the states within 0.1 eV of the edge, that vertical distance falls to about 0.57 eV.", "The gap of these bands, 1.11 eV, is well under HSE06's, 2.19, so their edges may be other states than the real ones, or have other shapes.", "The magnetic cell is twice as large as the crystal's primitive cell. That folds the bands, so the next band can be the same one, brought from another wavevector.", "The remaining notes are on the crystal's structure and ground state.", "The ground state's moments on plutonium are the spins alone, without the orbital moments that spin–orbit coupling brings. The real moments on plutonium, and their order, may be quite different, or they may vanish."]}, "run_times": {"this_property": ["r²SCAN single point with band energies, 6 runs (24 atoms, 128 k-points, spin-polarised): from 39 s (bands at 1 k-point) to 2.5 min (bands at 282 k-points) on 16 vCPUs (Intel Xeon), summing to 9.8 min.", "BoltzTraP2, band interpolation and Boltzmann transport (24 atoms, 14 bands, 570 irreducible k-points): 9 s on 4 vCPUs (Intel Xeon).", "Together these used 2.6 vCPU-hours."]}}